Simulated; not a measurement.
{"reaction": "SeMe2 + NH3 → SeMe(NH2) + CH4", "what": "Exchange of Me in dimethylselenium with NH3, in the gas", "ligands": {"Me": "methyl", "NH2": "amido"}, "about": "Each species is calculated as one uncharged molecule in vacuum, in its lowest form found, whatever its form in a real solid, liquid or vapour. Molecules are chosen to fill series, and some have never been made.", "series": ["Exchange of Me in MMe2 with NH3, in the gas", "Exchange of X in SeX2 with NH3, in the gas"], "method": {"program": "The DFT code, in Gaussian basis sets, with all electrons and scalar relativity (X2C).", "structures": "Shapes, conformers and spins were searched with the learned potential OrbMol-v2. The lowest few of each spin were then relaxed in PBE0-D3(BJ), which also gave the harmonic vibrations. That used x2c-TZVPPall on C and H, and the energies' basis on other atoms.", "energies": "Single points on those structures, each with a search for lower electronic states, in x2c-TZVPPall (quadruple zeta from K on) with added diffuse functions, and with no counterpoise correction. Open shells are unrestricted, and so is a singlet where that lowers it. Each species has the spin that is lowest in ωB97M-V, which is the main method. ωB97M(2) is a double hybrid.", "CCSD(T)": "On restricted Hartree–Fock orbitals, in x2c-TZVPPall, plus MP2's change on going to x2c-QZVPPall with added diffuse functions. Hf to Hg instead have cc-pwCVTZ-PP and cc-pwCVQZ-PP, with core potentials. The valence is correlated, with any shells just under it, and the rest is frozen. It isn't extrapolated to a complete basis.", "thermal_terms": "An ideal gas at 1 bar, of rigid rotors with PBE0-D3(BJ)'s unscaled harmonic vibrations. The entropy of modes under about 100 cm⁻¹ is damped by Grimme's formula. Only one conformer counts, so entropies and free energies of floppy molecules are rough. All the methods share these terms, and the spin–orbit shift.", "charges_and_bond_orders": "Intrinsic charges and spin populations come from the DFT code's own form of intrinsic atomic orbitals, and bond orders are Wiberg–Mayer indices in similar orbitals.", "spin_orbit_coupling": "Only degenerate radicals' first-order lowering is counted, from their PBE0 orbitals, or for a free atom from the DFT code's built-in PBE atom."}, "check_against_measurements": "This reaction counts as unchecked, as the check had too few cases like it. On 30 measured exchange enthalpies (nearly all the mean, per ligand, of replacing all of a centre's halides, methyls or hydrides with HF or water), ωB97M-V is off by a mean of 5 kJ/mol (11%), and passes the marks that were set beforehand.", "check_of_the_search": "Of 139 random reactions that were searched again, with 2.5 times the effort and other random starts, 0 of 263 species and 2 of 32 saddles came out over 4 kJ/mol lower. The largest fall in a barrier was 41 kJ/mol (13%). The reaction enthalpies moved by a mean of 0.1 kJ/mol (0.04%). That leaves out 1 whose repeat hadn't ended.", "doubts": ["Some of these results are doubtful; see the notes after them."], "products_less_reactants": {"enthalpy_at_298_K_kJ_per_mol": {"ωB97M-V": 29.2, "PBE0-D3(BJ)": 30.6, "r²SCAN-D4": 27.3, "ωB97M(2)": 29.4, "CCSD(T)": 32.0}, "agreement": "The 5 values agree on its sign. They span 5 kJ/mol, or 16% of ωB97M-V's.", "its_parts_kJ_per_mol": {"ωB97M-V electronic energy": 31.0, "spin–orbit shift": 0.0, "PBE0-D3(BJ) zero-point energy": -1.4, "heating to 298 K": -0.5}, "PBE0-D3(BJ)_entropy_at_298_K_J_per_mol_K": -5, "ωB97M-V_Gibbs_energy_at_1_bar_kJ_per_mol": {"298 K": 31, "500 K": 32, "700 K": 33}, "D3(BJ)_dispersion's_part_of_PBE0's_value_kJ_per_mol": 1.2}, "barrier": {"path": "One step, in the reactant's spin, in which one molecule of the co-reactant binds to the centre, and passes a hydrogen to the leaving ligand's donor atom. No other mechanism was searched, and one may be faster. Any complex of the two reactants isn't calculated here. Where a Lewis acid meets a base such as NH3 or H2O, the barrier from their complex can be higher by 100 kJ/mol or more.", "search": "It's the lowest found in 16 tries with the learned potential OrbMol-v2, refined in ωB97M-V. It was followed downhill to both sides in ωB97M-V too.", "check_against_measurements": "This kind of step is unchecked, as the check had no such case. A check on 9 measured activation energies (of β-hydride elimination from alkyls of B, Al and Ga, and of the decay of SiH4, Si2H6 and GeH4) missed its marks, as only 5 gave a saddle in PBE0. With ωB97M-V added for such saddles, 9 of the same cases give one, and ωB97M-V is off by a mean of 10 kJ/mol (6.3%), and most on Si2H6, whose saddle lies under its products. Its changes between like molecules are 83% off, and too few are clear for a verdict.", "notes": ["PBE0-D3(BJ) gave no saddle here that could be followed down to both sides, so for this barrier the structures and vibrations of the saddle and the reactants are ωB97M-V's."], "from_the_separate_reactants_to_the_saddle_without_tunnelling": {"enthalpy_at_298_K_kJ_per_mol": {"ωB97M-V": 366.7, "PBE0-D3(BJ)": 346.2, "r²SCAN-D4": 332.1, "ωB97M(2)": 371.9, "CCSD(T)": 365.2}, "agreement": "The 5 values agree on its sign. They span 40 kJ/mol, or 11% of ωB97M-V's.", "its_parts_kJ_per_mol": {"ωB97M-V electronic energy": 380.0, "spin–orbit shift": 0.0, "ωB97M-V zero-point energy": -9.6, "heating to 298 K": -3.7}, "ωB97M-V_entropy_at_298_K_J_per_mol_K": -135, "ωB97M-V_Gibbs_energy_at_1_bar_kJ_per_mol": {"298 K": 407, "500 K": 435, "700 K": 461}, "D3(BJ)_dispersion's_part_of_PBE0's_value_kJ_per_mol": -8.2}, "saddle_in_ωB97M-V_with_PBE0's_charges_and_orders": {"imaginary_wavenumber_cm⁻¹": 988, "breaking": [{"bond": "N–H", "length_Å": 1.105, "order": 0.63}, {"bond": "Se–C", "length_Å": 2.895, "order": 0.31}], "forming": [{"bond": "C–H", "length_Å": 1.648, "order": 0.24}, {"bond": "Se–N", "length_Å": 2.128, "order": 0.62}], "moving_hydrogen's_intrinsic_charge_e": 0.29, "centre's_intrinsic_charge_e": 0.2, "atoms_Å": "Se 0.000 0.000 0.000; C -0.440 1.885 -0.263; H 0.378 2.422 -0.728; H -0.556 2.214 0.773; H -1.362 2.016 -0.814; C -0.514 0.497 -2.805; H -1.559 0.658 -2.552; H 0.024 1.442 -2.840; H -0.460 0.024 -3.791; N 0.710 -1.450 -1.386; H 0.267 -0.807 -2.168; H 1.724 -1.520 -1.402; H 0.292 -2.369 -1.249"}}, "rates": {"method": "Transition-state theory for this one path, with no tunnelling or recrossing, for a free precursor molecule in 100 Pa of the co-reactant. It's capped where the step or its reverse would outrun the collisions of hard spheres 5 Å across. Where the two bind by over about 90 kJ/mol, most of the precursor can be held as their complex, and reacts more slowly than this. It's the forward rate alone, in the high-pressure limit, so a small molecule at a reactor's pressure can be far slower, and a surface far faster. The rates aren't checked against measurements, and an error of 10 kJ/mol changes one 8-fold at 300 °C. The methods share their entropies, whose error can be tenfold too, and isn't in the spread.", "200 °C": {"log10_of_the_rate_per_s": {"ωB97M-V": -37.6, "PBE0-D3(BJ)": -35.3, "r²SCAN-D4": -33.8, "ωB97M(2)": -38.2, "CCSD(T)": -37.4}, "spread_across_methods_in_powers_of_ten": 4.4, "in_ωB97M-V": {"set_by": "the saddle", "ΔH_kJ_per_mol": 368, "log10_of_the_prefactor_of_exp(−ΔH/RT)_per_s": 3.1}}, "300 °C": {"log10_of_the_rate_per_s": {"ωB97M-V": -30.4, "PBE0-D3(BJ)": -28.6, "r²SCAN-D4": -27.3, "ωB97M(2)": -30.9, "CCSD(T)": -30.3}, "spread_across_methods_in_powers_of_ten": 3.6, "in_ωB97M-V": {"set_by": "the saddle", "ΔH_kJ_per_mol": 370, "log10_of_the_prefactor_of_exp(−ΔH/RT)_per_s": 3.3}}, "400 °C": {"log10_of_the_rate_per_s": {"ωB97M-V": -25.4, "PBE0-D3(BJ)": -23.8, "r²SCAN-D4": -22.7, "ωB97M(2)": -25.8, "CCSD(T)": -25.3}, "spread_across_methods_in_powers_of_ten": 3.1, "in_ωB97M-V": {"set_by": "the saddle", "ΔH_kJ_per_mol": 371, "log10_of_the_prefactor_of_exp(−ΔH/RT)_per_s": 3.4}}}, "species": [{"species": "SeMe2", "name": "dimethylselenium", "formula": "C2H6Se", "spin": "singlet", "starts_relaxed": {"by the learned potential": 16, "by DFT, until clearly higher": 1}, "in_PBE0-D3(BJ)": {"bonds_to_the_centre": [{"ligand": "Me", "count": 2, "distances_Å": {"Se–C": 1.939}, "bond_order": 1.02, "relaxed_force_constant_N_per_m": 267, "ligand's_intrinsic_charge_e": -0.07}], "angles_degrees": {"C–Se–C": [97]}, "centre's_charge_e": {"intrinsic": 0.15, "Bader": 0.18}, "dipole_moment_D": 1.46, "highest_filled_level_eV": -6.0, "orbital_gap_eV": 5.81, "zero_point_energy_kJ_per_mol": 195.4, "entropy_at_298_K_J_per_mol_K": 299, "strongest_harmonic_infrared_bands_[cm⁻¹,km/mol]": [[925, 10], [979, 15], [1464, 28], [3063, 41], [3156, 10]], "atoms_Å": "Se 0.000 0.000 0.000; C -1.216 1.236 0.868; H -1.281 2.164 0.303; H -0.809 1.442 1.856; H -2.201 0.783 0.971; C -0.981 -0.153 -1.666; H -1.974 -0.562 -1.485; H -1.053 0.818 -2.152; H -0.421 -0.835 -2.304"}}, {"species": "NH3", "name": "ammonia", "formula": "H3N", "smiles": "N", "spin": "singlet"}, {"species": "SeMe(NH2)", "name": "amido(methyl)selenium", "formula": "CH5NSe", "spin": "singlet", "starts_relaxed": {"by the learned potential": 24, "by DFT, until clearly higher": 4}, "in_PBE0-D3(BJ)": {"bonds_to_the_centre": [{"ligand": "Me", "count": 1, "distances_Å": {"Se–C": 1.936}, "bond_order": 1.0, "relaxed_force_constant_N_per_m": 262, "ligand's_intrinsic_charge_e": -0.07}, {"ligand": "NH2", "count": 1, "distances_Å": {"Se–N": 1.855}, "bond_order": 0.98, "relaxed_force_constant_N_per_m": 278, "ligand's_intrinsic_charge_e": -0.21}], "angles_degrees": {"C–Se–N": [97]}, "centre's_charge_e": {"intrinsic": 0.28, "Bader": 0.42}, "dipole_moment_D": 0.45, "highest_filled_level_eV": -6.19, "orbital_gap_eV": 5.75, "zero_point_energy_kJ_per_mol": 167.1, "entropy_at_298_K_J_per_mol_K": 301, "strongest_harmonic_infrared_bands_[cm⁻¹,km/mol]": [[278, 33], [595, 41], [818, 47], [912, 16], [3641, 24]], "atoms_Å": "Se 0.000 0.000 0.000; C -0.128 1.778 -0.756; H -1.099 2.209 -0.524; H 0.661 2.370 -0.291; H 0.027 1.735 -1.831; N -1.410 -0.745 -0.947; H -2.103 -1.092 -0.297; H -1.070 -1.521 -1.498"}}, {"species": "CH4", "name": "methane", "formula": "CH4", "smiles": "C", "spin": "singlet"}], "notes_on_the_results": {"doubts": ["The DFT code warned of the saddle in ωB97M-V (changed spin), so that method's value is less sure.", "The DFT code warned of the saddle in ωB97M(2) (changed spin), so that method's value is less sure.", "The DFT code warned of the saddle in r²SCAN-D4 (changed spin, unstable start), so that method's value is less sure."]}, "run_times": ["search over shapes, conformers and spins, with the learned potential OrbMol-v2, 4 runs (4 to 9 atoms): 11 to 40 s each on 4 vCPUs (AMD EPYC).", "PBE0-D3(BJ) relaxations and vibrations, in the DFT code, 4 runs (4 to 9 atoms): 7 to 195 s each on 4 vCPUs (AMD EPYC).", "single points in four functionals, with PBE0's charges and bond orders, in the DFT code, 7 runs (4 to 13 atoms): 7 to 188 s each on 4 vCPUs (AMD EPYC).", "CCSD(T) in a triple-zeta basis, and MP2 in a quadruple-zeta one, in the DFT code, 3 runs (8 to 9 atoms): 17 to 28 s each on 8 vCPUs (AMD EPYC).", "CCSD(T) in a triple-zeta basis, and MP2 in a quadruple-zeta one, in the DFT code, 3 runs (4 to 5 atoms): 3 to 5 s each on 4 vCPUs (AMD EPYC).", "search for the saddle point, with the learned potential OrbMol-v2 (13 atoms): 133 s on 4 vCPUs (AMD EPYC).", "PBE0-D3(BJ) saddle search and vibrations, in the DFT code (13 atoms): 1,080 s on 4 vCPUs (AMD EPYC).", "ωB97M-V saddle search, relaxations and vibrations, in the DFT code (13 atoms): 480 s on 8 vCPUs (AMD EPYC).", "CCSD(T) in a triple-zeta basis, and MP2 in a quadruple-zeta one, in the DFT code (13 atoms): 51 s on 16 vCPUs (AMD EPYC)."]}